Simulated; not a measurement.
{"formula": "Fe2RhCu", "space_group": "I4/mmm", "property": "electric field gradients and quadrupole couplings", "method": {"name": "r²SCAN", "program": "dft", "known_error": "In our tests on 74 crystals, none a known magnet or with a U, 83 quadrupole couplings lay typically 10% from the measured ones, but small ones can be far off, and in four salts with nearly degenerate d orbitals Fe's Mössbauer splittings were mostly 1.6 to 3 times too large."}, "notes": ["The gradients are for atoms at rest. Vzz is the tensor's principal value of largest size. A coupling is the size of eQVzz/h, for the isotope's tabulated quadrupole moment Q (Stone, IAEA, INDC(NDS)-0833, 2021).", "The gradients are those of the magnetic state, whose order, uneven filling of the orbitals or slight distortion can give a site a gradient or an asymmetry that the structure's symmetry forbids. Where it makes a site's atoms differ, the largest is given. An NQR line leaves out the hyperfine field of that order, which would split it.", "The remaining notes are on the crystal's structure and ground state.", "r²SCAN puts the magnetic metals Cr, Fe and Co too low in energy beside many of their compounds, so one that has been made can seem unstable, most of all where that element is among its competing phases.", "r²SCAN can give a metal moments that are too large, or that the real one lacks, and can choose the wrong order."], "caution": "Some of these results are doubtful; see the notes after them.", "structure": {"cell": {"a": 3.7, "c": 7.32}, "sites": [["Fe", "4d", 0, 0.5, 0.25], ["Rh", "2a", 0, 0, 0], ["Cu", "2b", 0, 0, 0.5]], "relaxed_in": "r²SCAN", "starting_structure": "a calculated one from the Alexandria database"}, "values": {"sites": {"Fe": {"Vzz_1e21_V_per_m2": 2.89, "asymmetry": 0.0}, "Rh": {"Vzz_1e21_V_per_m2": -1.81, "asymmetry": 0.0}, "Cu": {"Vzz_1e21_V_per_m2": 2.49, "asymmetry": 0.0, "Vzz_axis": "along c", "isotope": "63Cu", "quadrupole_coupling_size_MHz": 13.2, "highest_NQR_line_MHz": 6.62}}}, "ground_state": {"method": "r²SCAN", "program": "dft", "energy_above_hull_meV_per_atom": 105, "magnetic_order": "ferromagnetic"}, "notes_on_the_results": {"notes": ["By Löwdin's projections, Cu's d orbitals hold 9.69 electrons, and dxy + dx²−y² − (dxz + dyz)/2 − dz² is −0.01, with z along the axis of Vzz. These counts move charge from anions to cations, so they compare only between sites with like neighbours, and to about 0.03 electron. A positive imbalance makes Vzz more positive, but uneven p orbitals, which aren't counted, often outweigh it.", "At Fe and Rh, a coarser mesh of k-points may change the gradient by up to a quarter, or by 0.04 × 10²¹ V/m² where it is small.", "The remaining notes are on the crystal's structure and ground state.", "The ground state leaves out spin–orbit coupling, which is strong on Rh, and can change or remove the moments, and with them the order and any gap."]}, "run_times": {"this_property": ["r²SCAN single point with electric field gradients, 2 runs (4 atoms, spin-polarised): 72 s (8,192 k-points) and 1.9 min (21,296 k-points) on 16 vCPUs (AMD EPYC).", "r²SCAN single point (4 atoms, 4,500 k-points, spin-polarised): 92 s on 4 vCPUs (Intel Xeon).", "Together these used 55 vCPU-minutes."]}}